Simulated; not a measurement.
{"formula": "Y5Zr4", "space_group": "I4/mmm", "property": "magnetic moments under pressure", "method": {"name": "r²SCAN, from cells of slightly less and more volume with the shape and atoms relaxed, at 0 K", "program": "dft", "known_error": "In our tests of r²SCAN on three strongly magnetic metals, the net moment's fall with pressure was within 12% of the measured one in two of them, but three times too small in YFe₂, and in 29 crystals whose d ln m/d ln V was 1 or more, another meta-GGA found no magnetic order in half, and typically differed by a factor of two in the rest."}, "caution": "The crystal's structure or ground state is in some doubt; see the notes after the results.", "values": {"log_moment_slope_with_log_volume": 3.53, "hydrostatic_bulk_modulus_GPa": 52.9}, "structure": {"cell": {"a": 10.384, "c": 4.72}, "sites": [["Y", "2a", 0, 0, 0], ["Y", "8h", 0.3292, 0.3292, 0], ["Zr", "8i", 0.3522, 0, 0]], "relaxed_in": "r²SCAN", "starting_structure": "a calculated one from the Alexandria database"}, "ground_state": {"method": "r²SCAN", "program": "dft", "energy_above_hull_meV_per_atom": 147, "magnetic_order": "antiferromagnetic", "kind_of_order_is_decided_in_this_method": false}, "notes_on_the_results": {"notes": ["With 2% less and more volume (steps of 0.02 in ln V), and the shape and atoms relaxed, in the same magnetic order, the pressure changes by +1.09 and −1.03 GPa, which is a bulk modulus of 52.9 GPa. Each 1% of volume changes a by 0.35% and c by 0.31%.", "The integral of the spin density's size, which is 0.26 μB per atom, changes by −7.25% when squeezed and by +6.85% when stretched, so d ln m/d ln V is 3.53.", "The remaining notes are on the crystal's structure and ground state.", "The magnetic order is undecided, since the lowest states are too close to rank with confidence. DFT often gives a metal weak moments that the real one lacks, so this one's may not be real.", "In its magnetic order, a distortion strains the crystal by up to 0.5% and shifts atoms by up to 0.02 Å, which is averaged out in the structure that is given."]}, "run_times": {"this_property": ["r²SCAN relaxation in a fixed cell, 11 runs (36 atoms, 105 k-points, spin-polarised): from 8.2 min to 16 min (both of those: 3 steps) on 16 vCPUs (Intel Xeon), summing to 2.2 h."]}}